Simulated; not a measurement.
{"material": "amorphous SiO₂/largely crystalline HfO₂ with an oxide layer of 75% Dy and 25% Ca", "family": "dipole layers between amorphous silica and largely crystalline hafnia", "design": {"dopant": "Ca", "codopant": "Dy", "share": 75}, "added_cations_1e14_per_cm2": {"Ca": 1.81, "Dy": 5.44}, "method": "Learned potentials made this structure. NEP89 quenched the two films, and PET-MAD relaxed them, and then, with every mass set to 25 u, melted the middle of the stack at 5000 K, held it at 3200 K for 4.5 ps, cooled it to 1400 K in 9 ps and then to 100 K, and relaxed it. r²SCAN in our DFT code at 500 eV (PAW, Γ point, dipole correction) then relaxed it for up to 12 steps, towards 0.12 eV/Å. Atoms tagged 0 stayed where the potentials put them, and those tagged 2 moved as one body. The undoped stacks' and crystalline oxides' values were calculated beforehand in our DFT code, with the same PAW files. A threshold shift is the vacuum step of a blank, which is the same stack with a layer of HfO₂, less this stack's. The learned potential is poor for open 4f shells, so it melted Y in place of Dy, and only the DFT relaxation tells the two apart. There Dy is trivalent, with its 4f electrons held in the core, so their levels are left out of the gap.", "check_against_measurements": "This method missed its check: for six elements, differences between mean shifts were 0.32 V off, where 0.25 was allowed and predicting no change gives 0.44. That supports a large change's direction, and not its size. The other quantities are unchecked. No measured shift was compared for Ca. Measured with Dy alone, in other stacks: about −0.25 V from a 1 nm cap, of which an unknown share reached the interface (Van Elshocht et al., Journal of Vacuum Science and Technology B 27, 209, 2009).", "limits": "There is no silicon channel, gate metal or fixed charge, and the layer was put at the interface by hand. The potentials have no explicit long-range electrostatics. PET-MAD's energies favour large dipoles more than r²SCAN's do, so it probably exaggerates differences between layers. The slab's free faces can set its gap. The melt's height is fixed by an assumed volume for each oxide, which the added thickness mostly repeats.", "note": "This is one small glass. Its step scatters from glass to glass by 0.6 to 1.2 V, depending on the layer, so only the mean of many is a prediction. A state's shares are as our DFT code divides it among the atoms, and another division would give other shares.", "caution": "Some of these results are doubtful; see the notes after them.", "zero_of_the_shifts": "The blank only adds HfO₂ to HfO₂, which should shift nothing, yet its vacuum step lies 0.26 ± 0.05 V from that of the stack with no layer, for an unknown cause. So the zero of these shifts is unsure by about that much, and those from the blank were mostly more negative than the measured ones.", "threshold_shift_of_all_cells_V": {"mean": -0.595, "standard_error": 0.078, "cells": 128, "mean_from_the_stack_with_no_layer": -0.33}, "r2SCAN": {"vacuum_step_hafnia_less_silica_eV": -0.292, "slab_gap_eV": 3.502, "highest_filled_state_shares": {"O": 0.95, "Si": 0.0, "Hf": 0.05, "Dy": 0.0, "Ca": 0.0}, "lowest_empty_state_shares": {"O": 0.62, "Si": 0.32, "Hf": 0.0, "Dy": 0.03, "Ca": 0.02}, "threshold_shift_V": -0.798, "largest_force_left_eV_per_angstrom": 0.071, "dopants": {"Ca": {"effective_coordination_number": 4.55, "oxygen_bond_angstrom": 2.348, "share_of_its_oxygens_on_Si": 0.73, "share_of_its_oxygens_on_Hf": 0.27}, "Dy": {"effective_coordination_number": 4.92, "oxygen_bond_angstrom": 2.231, "share_of_its_oxygens_on_Si": 0.62, "share_of_its_oxygens_on_Hf": 0.33}}, "Si_O_Si_bridges": 40, "oxygens_on_one_Si": 15, "O_O_bonds": 0}, "structure_from_the_learned_potentials": {"cell_angstrom": [10.5, 10.5, 29.0], "elements": "O O O Si O O Si Si O O O O O O Si O O Si Si O O O Si O O Si Si Si Si O O O Si Si O O O O O O O O O Si O Si O O O O O O Si Si Si O Si O Si O Si O O Si O Si Si O O O O O O O Hf Hf O O O Hf O O O Hf O Hf Hf O O O O Hf O Hf O O Hf O Hf O Hf O O Hf O Hf O O O O O O Hf O O O O Hf Hf Hf O O O O O Hf O Hf O O O Hf Hf Hf O O Hf O Hf O O O O O O O O Dy Dy O O O O Dy Dy Ca Ca O Dy O Dy O O", "tags": "0101010001001100011110011111000000101000011100110011001110000000111100112121111221111222211111112111122221221222211122112221111212112112212211211111111111111111111", "positions_angstrom": [[1.491, 1.993, 8.689], [2.131, 3.176, 13.543], [9.067, 2.102, 5.183], [4.933, 7.663, 12.008], [9.126, 8.83, 7.341], [1.097, 8.214, 12.219], [10.117, 4.784, 8.065], [3.852, 3.66, 6.352], [1.049, 8.034, 7.408], [4.283, 6.222, 12.239], [8.272, 7.332, 5.34], [5.706, 0.946, 7.91], [7.112, 2.419, 9.158], [0.304, 10.272, 8.3], [5.2, 6.271, 6.967], [8.322, 10.027, 5.146], [3.523, 3.583, 7.912], [0.663, 0.777, 9.455], [1.047, 3.736, 14.623], [9.862, 4.02, 12.016], [8.739, 7.665, 13.959], [2.605, 4.09, 5.44], [10.39, 8.672, 8.343], [9.236, 0.432, 12.506], [2.558, 3.644, 10.519], [6.826, 3.183, 10.534], [8.623, 0.913, 11.132], [9.195, 5.005, 10.96], [1.323, 4.971, 5.814], [8.034, 4.657, 5.537], [4.728, 7.453, 5.961], [4.507, 6.543, 8.414], [7.152, 0.854, 8.661], [3.943, 8.838, 6.257], [2.439, 7.87, 9.905], [4.949, 4.838, 6.262], [10.172, 4.958, 9.639], [9.481, 3.463, 7.361], [6.614, 1.457, 5.464], [8.233, 0.871, 7.442], [0.058, 4.29, 5.075], [7.703, 0.066, 9.994], [8.818, 10.473, 18.106], [3.875, 7.889, 9.148], [1.112, 4.947, 7.442], [1.286, 8.006, 5.795], [9.928, 1.474, 10.241], [4.761, 3.479, 14.332], [4.82, 10.1, 5.83], [6.773, 6.34, 7.228], [7.702, 4.541, 10.48], [10.394, 8.238, 9.87], [9.26, 3.594, 5.744], [5.319, 1.043, 6.32], [2.506, 3.178, 9.061], [4.231, 8.802, 12.958], [3.314, 9.491, 14.192], [9.29, 6.03, 7.426], [9.034, 8.709, 5.716], [0.013, 8.662, 5.067], [8.076, 6.075, 6.344], [2.578, 8.879, 5.406], [1.52, 6.485, 5.318], [8.101, 0.973, 5.819], [6.529, 7.651, 12.521], [1.268, 8.638, 10.73], [7.9, 6.779, 12.908], [1.44, 10.346, 10.598], [3.565, 8.89, 7.836], [4.25, 2.17, 5.924], [4.892, 8.175, 10.408], [7.639, 2.173, 11.614], [6.903, 5.345, 23.227], [7.335, 0.217, 16.0], [4.191, 5.582, 23.327], [4.634, 8.958, 19.622], [5.246, 5.069, 17.622], [6.324, 6.934, 15.786], [1.714, 3.499, 16.11], [4.307, 1.68, 23.366], [8.215, 0.231, 23.369], [2.876, 1.179, 17.342], [7.489, 4.116, 20.15], [9.08, 8.988, 19.465], [0.143, 10.339, 19.941], [6.972, 7.273, 22.54], [1.408, 3.538, 21.757], [5.269, 7.295, 23.76], [10.488, 3.463, 23.346], [10.458, 7.311, 20.048], [2.857, 8.825, 18.616], [6.663, 0.256, 17.923], [2.5, 6.533, 20.334], [1.481, 10.434, 18.276], [8.285, 1.373, 21.021], [2.227, 8.468, 14.806], [9.565, 9.053, 23.162], [5.002, 3.51, 19.752], [3.944, 5.327, 19.435], [5.124, 6.982, 19.373], [9.542, 1.655, 19.412], [8.031, 8.031, 23.933], [8.318, 6.155, 21.396], [9.181, 5.082, 22.92], [5.698, 1.929, 21.933], [3.829, 1.929, 18.96], [2.721, 2.089, 22.284], [4.901, 5.37, 21.512], [3.347, 9.356, 21.229], [2.336, 4.995, 22.764], [2.985, 10.472, 23.526], [8.49, 8.986, 21.451], [6.393, 3.851, 21.778], [7.902, 2.132, 18.189], [5.016, 0.454, 19.463], [2.376, 3.61, 19.644], [10.264, 6.742, 23.406], [4.18, 8.909, 22.996], [1.417, 7.229, 18.621], [6.431, 6.891, 17.734], [4.638, 3.63, 23.841], [5.499, 10.49, 23.486], [8.026, 3.27, 22.825], [0.316, 1.664, 17.749], [9.991, 3.648, 19.153], [9.093, 5.579, 19.486], [7.762, 5.168, 17.818], [9.392, 1.774, 22.703], [4.482, 10.124, 15.166], [0.213, 0.325, 23.314], [8.137, 7.364, 18.763], [6.582, 3.631, 18.368], [6.835, 0.09, 21.86], [1.155, 4.031, 17.972], [2.397, 0.84, 19.884], [2.884, 7.323, 23.222], [1.694, 0.193, 21.793], [7.118, 9.878, 19.761], [1.3, 6.8, 22.015], [5.805, 8.744, 21.593], [0.291, 1.933, 21.204], [0.058, 5.053, 21.317], [0.842, 8.769, 22.129], [0.398, 8.769, 17.78], [0.582, 5.258, 14.428], [2.585, 0.416, 13.781], [7.691, 3.225, 15.496], [8.966, 1.583, 16.246], [6.174, 4.783, 15.288], [5.361, 3.352, 11.066], [5.378, 2.089, 17.472], [5.766, 8.911, 17.744], [8.907, 6.471, 11.626], [3.69, 1.758, 15.298], [0.484, 7.39, 14.068], [6.482, 8.988, 14.826], [0.903, 1.323, 12.687], [10.304, 2.587, 14.535], [8.475, 3.307, 13.45], [2.584, 5.6, 17.949], [3.856, 4.142, 12.366], [7.436, 5.297, 13.486], [0.091, 5.746, 17.965]]}, "structure_after_r2SCAN": {"cell_angstrom": [10.5, 10.5, 29.0], "elements": "O O O Si O O Si Si O O O O O O Si O O Si Si O O O Si O O Si Si Si Si O O O Si Si O O O O O O O O O Si O Si O O O O O O Si Si Si O Si O Si O Si O O Si O Si Si O O O O O O O Hf Hf O O O Hf O O O Hf O Hf Hf O O O O Hf O Hf O O Hf O Hf O Hf O O Hf O Hf O O O O O O Hf O O O O Hf Hf Hf O O O O O Hf O Hf O O O Hf Hf Hf O O Hf O Hf O O O O O O O O Dy Dy O O O O Dy Dy Ca Ca O Dy O Dy O O", "tags": "0101010001001100011110011111000000101000011100110011001110000000111100112121111221111222211111112111122221221222211122112221111212112112212211211111111111111111111", "positions_angstrom": [[1.491, 1.993, 8.689], [2.24, 3.07, 13.297], [9.067, 2.102, 5.183], [5.088, 7.697, 11.915], [9.126, 8.83, 7.341], [1.121, 8.311, 12.24], [10.117, 4.784, 8.065], [3.852, 3.66, 6.352], [1.049, 8.034, 7.408], [4.43, 6.262, 12.129], [8.272, 7.332, 5.34], [5.706, 0.946, 7.91], [7.173, 2.44, 9.072], [0.299, 10.274, 8.273], [5.2, 6.271, 6.967], [8.322, 10.027, 5.146], [3.523, 3.583, 7.912], [0.642, 0.783, 9.426], [1.226, 3.727, 14.393], [9.817, 3.95, 11.958], [8.899, 7.623, 13.895], [2.605, 4.09, 5.44], [10.39, 8.672, 8.343], [9.16, 0.626, 12.535], [2.463, 3.8, 10.446], [6.814, 3.252, 10.404], [8.571, 0.996, 11.111], [9.206, 4.986, 10.925], [1.323, 4.971, 5.814], [8.034, 4.657, 5.537], [4.728, 7.453, 5.961], [4.507, 6.543, 8.414], [7.152, 0.854, 8.661], [3.943, 8.838, 6.257], [2.496, 7.896, 9.944], [4.949, 4.838, 6.262], [10.212, 4.942, 9.627], [9.481, 3.463, 7.361], [6.614, 1.457, 5.464], [8.233, 0.871, 7.442], [0.058, 4.29, 5.075], [7.67, 0.086, 10.009], [9.199, 10.418, 17.782], [3.91, 7.905, 9.145], [1.112, 4.947, 7.442], [1.286, 8.006, 5.795], [9.897, 1.464, 10.206], [4.888, 3.46, 14.035], [4.82, 10.1, 5.83], [6.773, 6.34, 7.228], [7.714, 4.59, 10.37], [10.433, 8.248, 9.87], [9.26, 3.594, 5.744], [5.319, 1.043, 6.32], [2.461, 3.225, 9.03], [4.358, 8.838, 12.819], [3.455, 9.476, 14.076], [9.29, 6.03, 7.426], [9.034, 8.709, 5.716], [0.013, 8.662, 5.067], [8.076, 6.075, 6.344], [2.578, 8.879, 5.406], [1.52, 6.485, 5.318], [8.101, 0.973, 5.819], [6.675, 7.671, 12.437], [1.298, 8.662, 10.733], [8.025, 6.765, 12.853], [1.441, 10.37, 10.563], [3.565, 8.89, 7.836], [4.25, 2.17, 5.924], [5.0, 8.223, 10.322], [7.545, 2.238, 11.531], [7.324, 5.305, 22.947], [7.629, 0.232, 15.752], [4.611, 5.542, 23.047], [4.988, 8.899, 19.36], [5.621, 5.035, 17.344], [6.552, 6.916, 15.55], [2.002, 3.461, 15.817], [4.728, 1.64, 23.087], [8.635, 0.191, 23.089], [3.224, 1.255, 17.111], [7.898, 4.074, 19.855], [9.481, 8.956, 19.176], [0.547, 10.3, 19.635], [7.393, 7.233, 22.261], [1.829, 3.498, 21.478], [5.69, 7.255, 23.48], [10.909, 3.423, 23.066], [10.866, 7.284, 19.753], [3.244, 8.791, 18.33], [7.019, 0.232, 17.706], [2.915, 6.513, 20.037], [1.88, 10.405, 18.0], [8.703, 1.338, 20.754], [2.474, 8.391, 14.743], [9.986, 9.013, 22.882], [5.422, 3.482, 19.469], [4.353, 5.283, 19.169], [5.533, 6.941, 19.096], [9.957, 1.616, 19.171], [8.452, 7.991, 23.654], [8.738, 6.116, 21.116], [9.602, 5.042, 22.641], [6.119, 1.889, 21.654], [4.251, 1.897, 18.732], [3.142, 2.049, 22.005], [5.322, 5.33, 21.232], [3.742, 9.301, 20.956], [2.757, 4.955, 22.484], [3.406, 10.432, 23.246], [8.911, 8.946, 21.172], [6.813, 3.811, 21.499], [8.298, 2.071, 17.996], [5.398, 0.375, 19.231], [2.781, 3.574, 19.398], [10.685, 6.702, 23.127], [4.601, 8.869, 22.716], [1.806, 7.182, 18.329], [6.828, 6.866, 17.48], [5.059, 3.59, 23.562], [5.919, 10.45, 23.207], [8.446, 3.23, 22.545], [0.672, 1.61, 17.465], [10.394, 3.607, 18.885], [9.484, 5.546, 19.215], [8.158, 5.18, 17.579], [9.813, 1.734, 22.424], [4.627, 10.192, 14.97], [0.634, 0.285, 23.034], [8.542, 7.354, 18.478], [7.01, 3.594, 18.041], [7.255, 0.05, 21.581], [1.543, 3.973, 17.73], [2.797, 0.788, 19.608], [3.305, 7.283, 22.942], [2.115, 0.153, 21.513], [7.553, 9.873, 19.499], [1.721, 6.76, 21.735], [6.226, 8.704, 21.314], [0.711, 1.892, 20.921], [0.479, 5.014, 21.029], [1.263, 8.729, 21.85], [0.794, 8.725, 17.475], [0.883, 5.274, 14.187], [2.602, 0.336, 13.682], [7.774, 3.275, 15.509], [9.275, 1.535, 16.075], [6.212, 4.788, 15.114], [5.305, 3.427, 10.785], [5.77, 2.023, 17.281], [6.158, 8.888, 17.466], [8.99, 6.471, 11.541], [3.766, 1.788, 15.009], [0.636, 7.394, 14.103], [6.622, 9.029, 14.741], [0.933, 1.274, 12.599], [10.43, 2.658, 14.389], [8.473, 3.201, 13.414], [2.981, 5.529, 17.667], [3.897, 4.209, 12.187], [7.555, 5.261, 13.358], [0.488, 5.694, 17.682]]}, "notes_on_the_results": {"known_limit": "Where our DFT code holds a lanthanide's 4f shell in the core, it uses pslibrary's PAW files with an added f projector. That projector was set by agreement with VASP, so a repeat in VASP isn't wholly independent. "}, "run_times": ["melt and quench of 2 cells with the learned potential PET-MAD, 64 runs (163 atoms): 2,611 to 8,496 s each on 4 vCPUs (AMD EPYC, Intel Xeon).", "r²SCAN relaxation in our DFT code, 128 runs (163 atoms): 133 to 1,072 s each on 16 vCPUs (AMD EPYC, Intel Xeon).", "HSE06 single point in our DFT code, 4 runs (163 atoms): 507 to 1,267 s each on 16 vCPUs (AMD EPYC, Intel Xeon)."]}